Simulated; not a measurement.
{"formula": "CsRb2TlBr4", "space_group": "P2/m", "property": "electric field gradients and quadrupole couplings", "method": {"name": "r²SCAN+rVV10", "program": "dft", "known_error": "In our tests on 74 crystals, 83 quadrupole couplings of various elements lay typically 10% from the measured ones, and within 25% four times in five, though small ones can be far off."}, "notes": ["The gradients are for atoms at rest. Vzz is the tensor's principal value of largest size. A coupling is the size of eQVzz/h, for the isotope's tabulated quadrupole moment Q (Stone, IAEA, INDC(NDS)-0833, 2021). A site's number counts its element's sites in the structure's order.", "Spin–orbit coupling is left out, which can move the gradients at and beside Tl. In our tests it moved some heavy elements' by next to nothing, and Bi's in Bi₂Se₃ by over half.", "We haven't compared a gradient at Tl with measurement, so the known error doesn't cover it.", "The remaining notes are on the crystal's structure and ground state.", "Without spin–orbit coupling, the gap in r²SCAN+rVV10 of a halide of Tl or Pb is typically about 10% too narrow.", "With spin–orbit coupling a gap in r²SCAN+rVV10 is usually too narrow, so it needn't be nearer the real one than the gap without."], "caution": "Some of these results are doubtful; see the notes after them.", "structure": {"cell": {"a": 8.413, "b": 4.859, "c": 8.446, "beta": 109.34}, "sites": [["Cs", "1a", 0, 0, 0], ["Rb", "1f", 0, 0.5, 0.5], ["Rb", "1g", 0.5, 0, 0.5], ["Tl", "1e", 0.5, 0.5, 0], ["Br", "2m", 0.2608, 0, 0.7501], ["Br", "2n", 0.2647, 0.5, 0.2578]], "relaxed_in": "r²SCAN+rVV10", "starting_structure": "a calculated one from the Alexandria database"}, "values": {"sites": {"Cs": {"Vzz_1e21_V_per_m2": -1.86, "asymmetry": 0.39, "isotope": "133Cs", "quadrupole_coupling_size_MHz": 0.155, "highest_NQR_line_MHz": 0.033}, "Rb1": {"Vzz_1e21_V_per_m2": -0.86, "asymmetry": 0.2, "isotope": "87Rb", "quadrupole_coupling_size_MHz": 2.79, "highest_NQR_line_MHz": 1.4}, "Rb2": {"Vzz_1e21_V_per_m2": 0.94, "asymmetry": 0.21, "isotope": "87Rb", "quadrupole_coupling_size_MHz": 3.05, "highest_NQR_line_MHz": 1.53}, "Tl": {"Vzz_1e21_V_per_m2": -1.38, "asymmetry": 0.95}, "Br1": {"Vzz_1e21_V_per_m2": -4.79, "asymmetry": 0.06, "Vzz_axis": "along its bonds to Cs and Rb", "isotope": "79Br", "quadrupole_coupling_size_MHz": 35.7, "highest_NQR_line_MHz": 17.9}, "Br2": {"Vzz_1e21_V_per_m2": 4.93, "asymmetry": 0.03, "Vzz_axis": "along its bonds to Rb and Tl", "isotope": "79Br", "quadrupole_coupling_size_MHz": 36.8, "highest_NQR_line_MHz": 18.4}}}, "ground_state": {"method": "r²SCAN+rVV10", "program": "dft", "energy_above_hull_meV_per_atom": 31, "magnetic_order": "none"}, "notes_on_the_results": {"notes": ["By Löwdin's projections, Br1's p orbital along the axis of Vzz holds 1.88 electrons, and the two across it 1.85 each on average; Br2's p orbital along the axis of Vzz holds 1.85 electrons, and the two across it 1.87 each on average. These counts move charge from anions to cations, so they compare only between sites with like neighbours, and to about 0.03 electron. In our tests an imbalance of under 0.2 electron followed the gradient poorly.", "Where the asymmetry is near 1, Vzz's sign and axis say little."]}, "run_times": {"this_property": ["r²SCAN+rVV10 single point with electric field gradients (8 atoms, 120 k-points): 22 s on 4 vCPUs (Intel Xeon).", "r²SCAN+rVV10 single point (8 atoms, 120 k-points): 31 s on 4 vCPUs (Intel Xeon).", "Together these used 3.5 vCPU-minutes."]}}